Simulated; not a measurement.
{"formula": "Hf4C2BiS", "space_group": "P-6m2", "property": "Bader charges", "method": {"name": "r²SCAN, with Bader's analysis of the density", "program": "our DFT code", "known_error": "In our tests on over 100 crystals, our DFT code's and VASP's mean charges of an element differed by 0.01 e in the median, and by about 0.3 e at most, in perchlorates, where our DFT code's match a calculation with all the electrons."}, "notes": ["Sites are numbered by element in the order of the structure's list, and are given only where an element's atoms differ by 0.05 e or more.", "A Bader charge is not an oxidation state: in a salt it's usually smaller, and in an alloy it also counts how the atoms share the space.", "Our own script averages the atoms' charges, and gives any maximum of the density on a bond between two like atoms of a non-metal or metalloid to those atoms.", "Electrons between the atoms, as in an electride, count as an atom's unless the density has a maximum there.", "The values leave out spin–orbit coupling."], "values": {"mean_charges_e": {"Hf": 1.74, "C": -2.3, "Bi": -0.95, "S": -1.43}, "charges_of_unlike_sites_e": {"Hf1": 1.86, "Hf2": 1.63}, "mean_basin_volumes_Å3": {"Hf": 13.1, "C": 14.6, "Bi": 29.2, "S": 20.9}}, "structure": {"cell": {"a": 3.405, "c": 13.13}, "sites": [["Hf", "2g", 0, 0, 0.3626], ["Hf", "2h", "1/3", "2/3", 0.1823], ["C", "2i", "2/3", "1/3", 0.2722], ["Bi", "1a", 0, 0, 0], ["S", "1d", "1/3", "2/3", 0.5]], "relaxed_in": "r²SCAN", "starting_structure": "a calculated one from the Open Quantum Materials Database"}, "ground_state": {"method": "r²SCAN", "program": "our DFT code", "energy_above_hull_meV_per_atom": 17, "magnetic_order": "none"}, "run_times": {"this_property": ["Our DFT code, r²SCAN single point with Bader charges (8 atoms, 900 k-points): 40 s on 4 vCPUs (AMD EPYC)."]}}